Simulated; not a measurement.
{"formula": "Ag4Au", "space_group": "C2/m", "property": "Mössbauer parameters", "of": {"nucleus": "197Au"}, "method": {"name": "r²SCAN", "program": "dft", "known_error": "Those of linear gold(I) were 11 to 38% too small, and those of square-planar gold(III) up to 1.9 mm/s off, most of all where the measured one is near zero."}, "notes": ["Spin–orbit coupling is left out, which can move the gradients at and beside Au. In our tests it moved some heavy elements' by next to nothing, and Bi's in Bi₂Se₃ by over half.", "The remaining notes are on the crystal's structure and ground state.", "Another structure of this formula, one from Alexandria in space group I4/m, lies 5 meV per atom below the crystal."], "structure": {"cell": {"a": 9.638, "b": 2.906, "c": 7.099, "beta": 119.4}, "sites": [["Ag", "4i", 0.2006, 0, 0.7984], ["Ag", "4i", 0.4011, 0, 0.6008], ["Au", "2a", 0, 0, 0]], "relaxed_in": "r²SCAN", "starting_structure": "a calculated one from the Alexandria database"}, "values": {"sites": {"Au": {"isomer_shift_mm_per_s": null, "quadrupole_splitting_mm_per_s": -0.59, "Vzz_1e21_V_per_m2": -5.53, "asymmetry": 0.09, "Vzz_axis": "along b (towards a neighbouring Au)"}}}, "ground_state": {"method": "r²SCAN", "program": "dft", "energy_above_hull_meV_per_atom": 8, "magnetic_order": "none"}, "notes_on_the_results": {"notes": ["The parameters are for atoms at rest. Velocities are for the γ ray of 77.3 keV. The splitting has the sign of eQVzz, for the ground level's tabulated quadrupole moment Q of +547 mb (Stone, IAEA, INDC(NDS)-0833, 2021).", "At Au the isomer shift comes out as +1.08 mm/s.", "At Au, a coarser mesh of k-points changes the quadrupole splitting by 0.04 mm/s.", "By Löwdin's projections in the DFT code, Au's d orbitals hold 9.80 electrons, and dxy + dx²−y² − (dxz + dyz)/2 − dz² is +0.01, with z along the axis of Vzz. These counts move charge from anions to cations, so they compare only between sites with like neighbours, and to about 0.03 electron. A positive imbalance makes Vzz more positive, but uneven p orbitals, which aren't counted, often outweigh it.", "The isomer shift is against a source in Pt, from the density at the nucleus by a straight line that is fitted to the measured shifts of 12 sites. It misses those by nearly a fifth of their range, so the shift isn't given as a value."]}, "run_times": {"this_property": ["r²SCAN single point with electric field gradients (5 atoms, 4,800 k-points): 34 s on 16 vCPUs (Intel Xeon).", "r²SCAN single point with electric field gradients on a coarser k-mesh as a check (5 atoms, 2,304 k-points): 68 s on 4 vCPUs (Intel Xeon).", "r²SCAN single point (5 atoms, 1,080 k-points): 37 s on 4 vCPUs (AMD EPYC).", "Together these used 16 vCPU-minutes."]}}